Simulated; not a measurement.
{"formula": "Bi2W2O9", "space_group": "Pbcn", "property": "point defect", "of": {"defect": "Cl on O's site", "site": ["O", "8d", 0.0879, 0.4695, 0.9937]}, "method": {"name": "r²SCAN supercell at one k-point, searched from several starting structures in PBEsol, relaxed in VASP, given its energies by single points in our DFT code, corrected for its size, and set against HSE06's band edges", "program": "VASP 6.6.1 for the supercells' structures, with our DFT code for their energies, our DFT code for the band edges and the permittivity, and pydefect 0.10.1 for the correction", "known_error": "Twenty donors' levels were 0.15 eV from measured ones on average, but the seven deeper than 0.1 eV were 0.4 off and the worst 1.4; formation energies were 0.5 eV off for Schottky and Frenkel pairs, nearly all in halides, and a like calculation of neutral oxygen vacancies was 0.8 eV off. All those tests but the oxygen vacancies' had VASP's energies for the supercells, and not our DFT code's. The cells weren't relaxed again in our DFT code, which would usually change the energies only slightly."}, "notes": ["Only the nearest neighbours are listed, so longer bonds may be left out. In such a compound of Bi and W, HSE06's gap may be too wide as well as too narrow, and the levels' depths err with it. The edges' error also passes into the formation energies of charged states, and of those with a shallow or localised carrier."], "caution": "Some of these results are doubtful; see the notes after them.", "structure": {"cell": {"a": 23.837, "b": 5.437, "c": 5.458}, "sites": [["Bi", "8d", 0.1963, 0.2282, 0.134], ["W", "8d", 0.0764, 0.2543, 0.6666], ["O", "4c", 0, 0.6911, 0.25], ["O", "8d", 0.0655, 0.0423, 0.4256], ["O", "8d", 0.0879, 0.4695, 0.9937], ["O", "8d", 0.1514, 0.1809, 0.7269], ["O", "8d", 0.2498, 0.0121, 0.414]], "relaxed_in": "r²SCAN", "starting_structure": "a measured one from the Crystallography Open Database"}, "values": {"host_band_gap_eV": 3.57, "stable_charges": null, "transition_levels": [{"charges": "+1/0", "above_valence_band_eV": null, "below_conduction_band_eV": null}], "formation_energy_with_fermi_level_at_valence_band_top_eV": {"+1": -0.68, "0": null}, "formation_energy_with_fermi_level_in_mid_gap_eV": 1.1, "growth_for_these_energies": {"favours_the_defect": "most", "chemical_potentials_from_elements_at_0_K_eV": {"Cl": -1.79, "O": -2.46}, "in_equilibrium_with": ["elemental Bi", "solid W₉O₂₆ (structure by analogy)", "solid BiOCl from the Materials Project"]}}, "ground_state": {"method": "r²SCAN", "program": "our DFT code", "energy_above_hull_meV_per_atom": 0, "magnetic_order": "none"}, "notes_on_the_results": {"notes": ["Charges from +1 to −1 were calculated, in a supercell of 208 atoms whose images lie 10.9 Å apart. There, at one mean-value k-point, away from Γ, VASP relaxed 13 defect structures with PBEsol, and then, with r²SCAN, the best at each charge that the defect held. A relaxation stops, often at its first step in the second functional, once it is predicted to gain under 4 meV more in the first or 8 meV in the second, and that gain is counted. One that runs out of steps may have up to 50 meV left. The size correction (after Kumagai and Oba) uses a static permittivity of 31 to 56 by axis. Of three sites it is on the one that is lowest at a charge of +1, by 0.13 and 0.20 eV in PBEsol. Its other charges were started only there, and on another site its levels may differ. Of the five sites that O has, only three were calculated.", "Aligned by the mean electrostatic potential, HSE06's valence-band top lies 0.51 eV below r²SCAN's, and its conduction-band bottom 0.33 eV above r²SCAN's, whose gap is 2.73 eV with the supercell's settings. These values leave out spin–orbit coupling, which narrows the ground state's gap by 0.09 eV. Unless it is said below, a deep level stays put while those edges move, so its depth changes by that edge's shift.", "The formation energies and levels are from single points in our DFT code with r²SCAN, at the same k-point, on the structures that VASP relaxed: the perfect cell's and the defect's at charges of +1, 0 and −1. The elements' energies are our DFT code's too, as the chemical potentials are. The structures, the spins, the orbitals that decide which states count and the trapped electron's binding are VASP's. So are r²SCAN's own gap and band edges above.", "The level (+1/0) isn't settled: at a charge of 0, the search for a trapped electron found only one that has at most a quarter of its orbital on any one atom, and whose depth this method can't give. Such a carrier can still be a small polaron that one atom shares with its neighbours. By r²SCAN or r²SCAN+rVV10, with the self-interaction taken out, most that we examined had over two thirds of their orbital on seven atoms. At a charge of −1 the electron has a wide orbital made of the band's own states, so that electron's energy is counted from the conduction-band bottom, and moves with it from r²SCAN to HSE06.", "At a charge of +1, it has 2 W at 2.44 to 2.49 Å, 6 O at 2.74 to 2.90 Å and 1 Bi at 2.98 Å, where O had 2 W at 1.79 to 2.15 Å, 6 O at 2.62 to 2.86 Å and 1 Bi at 3.00 Å, and lies 0.3 Å off the site. At a charge of −1, it has 2 W at 2.45 Å, 7 O at 2.78 to 2.96 Å and 1 Bi at 2.93 Å, where O had 2 W at 1.79 to 2.15 Å, 7 O at 2.62 to 2.86 Å and 1 Bi at 3.00 Å, and lies 0.4 Å off the site.", "At a charge of −1 the extra electrons spread widely from each of the search's usual starting structures that settled in PBEsol, whose conduction band lies too low. So four distorted starting structures were relaxed again at a k-point where that band lies 0.24 eV higher. None gave a settled structure with those electrons localised in the gap. A DX centre isn't ruled out.", "These further numbers aren't settled. A state at a charge of 0 isn't counted, since a carrier might trap itself more deeply. If it is counted, then by r²SCAN's own states, at +1, 0 and −1, (+1/0) lies 0.48 eV below the conduction-band bottom, and (0/−1) lies 0.37 eV below the conduction-band bottom. A carrier in a wide orbital is counted from its band edge there, and moves with it from r²SCAN to HSE06. The energy of an electron in a wide orbital depends on the cell. At its one k-point, the perfect crystal's lowest empty level lies 0.04 eV above the conduction-band bottom. At a charge of 0 the search for a trapped electron found one that is bound by 0.88 eV, but only 21% of it lies on its leading atom. The distortion that traps the electron costs 0.48 eV, so that its light would peak at 2.22 eV.", "Whether a charge more negative than 0 is stable isn't known, since that turns on an energy that this method can't give.", "These numbers aren't settled, and are only for information. The charges that came out stable are +1 and −1. With the Fermi level at the valence-band top, the formation energy came out at 2.88 eV or less at a charge of 0 and 5.59 eV at −1. A bound isn't a run's energy, but that of the next charge with a weakly bound carrier added. Counted from the valence-band top, the runs put the level (+1/−1) at 3.14 eV.", "Cl₂ and O₂ are taken as no richer than at 1000 K and 1 bar, and all else is at 0 K. With the Fermi level less than 0.68 eV above the valence-band top its energy is below zero, so it would form until it had pushed the Fermi level back. The supercell's shape and volume were held, and the strain around this Cl reaches its images, so the formation energies may be too high or too low.", "The remaining notes are on the crystal's structure and ground state.", "Without spin–orbit coupling, a wide gap in r²SCAN of an oxide of Bi is typically within about 10% of the measured edge of absorption."]}, "run_times": {"this_property": ["Our DFT code, r²SCAN single point, 4 runs: from 34 s (52 atoms, 18 k-points) to 12 min (208 atoms, 1 k-point, charged cell) on 4 vCPUs, summing to 20 min.", "Our DFT code, r²SCAN single point (208 atoms, 1 k-point, spin-polarised): 4.1 min on 16 vCPUs (Intel Xeon).", "Our DFT code, HSE06 single point with band energies (52 atoms, 18 k-points, bands at 4 k-points): 5.3 min on 32 vCPUs (AMD EPYC).", "Our DFT code, r²SCAN single point with band energies (52 atoms, 30 k-points, bands at 4 k-points): 18 s on 16 vCPUs (AMD EPYC).", "Our DFT code, r²SCAN DFPT Γ-point phonons, permittivity and Born charges with their ground state (52 atoms, 24 k-points, further k-points of its own for the field's response): 6.8 min on 16 vCPUs (AMD EPYC).", "pydefect, finite-size charge corrections, 18 runs: 3 to 7 s each on 4 vCPUs, summing to 80 s.", "Its runs, timed or not, include those on the perfect crystal, and any on an element, but not those behind its hull of competing phases."]}}